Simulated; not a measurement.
{"formula": "Mg2Ni2AuZn5", "space_group": "P4/mbm", "property": "Bader charges", "method": {"name": "r²SCAN, with Bader's analysis of the density", "program": "our DFT code", "known_error": "In our tests on over 100 crystals, our DFT code's and VASP's mean charges of an element differed by 0.01 e in the median, and by about 0.3 e at most, in perchlorates, where our DFT code's match a calculation with all the electrons."}, "notes": ["Sites are numbered by element in the order of the structure's list, and are given only where an element's atoms differ by 0.05 e or more.", "A Bader charge is not an oxidation state: in a salt it's usually smaller, and in an alloy it also counts how the atoms share the space.", "Our own script averages the atoms' charges, and gives any maximum of the density on a bond between two like atoms of a non-metal or metalloid to those atoms.", "Electrons between the atoms, as in an electride, count as an atom's unless the density has a maximum there.", "The values leave out spin–orbit coupling."], "values": {"mean_charges_e": {"Mg": 1.58, "Ni": -0.9, "Au": -0.94, "Zn": -0.08}, "charges_of_unlike_sites_e": {"Zn1": -0.21, "Zn2": -0.05}, "mean_basin_volumes_Å3": {"Mg": 6.0, "Ni": 16.7, "Au": 23.4, "Zn": 15.6}}, "structure": {"cell": {"a": 8.732, "c": 3.848}, "sites": [["Mg", "4g", 0.1752, 0.6752, 0], ["Ni", "4g", 0.3833, 0.8833, 0], ["Au", "2a", 0, 0, 0], ["Zn", "2c", 0, 0.5, 0.5], ["Zn", "8j", 0.073, 0.2076, 0.5]], "relaxed_in": "r²SCAN", "starting_structure": "a calculated one from the Alexandria database"}, "ground_state": {"method": "r²SCAN", "program": "our DFT code", "energy_above_hull_meV_per_atom": 97, "magnetic_order": "none"}, "run_times": {"this_property": ["Our DFT code, r²SCAN single point with Bader charges (20 atoms, 288 k-points): 36 s on 16 vCPUs (Intel Xeon)."]}}